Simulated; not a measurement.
{"formula": "YAlS3", "space_group": "Pnma", "property": "elastic stiffness", "method": {"name": "r²SCAN, from the stresses under strains of about 1% with the atoms relaxed, at 0 K", "program": "dft", "known_error": "In our tests of r²SCAN on semiconductors and insulators without moments, the bulk modulus was typically 6% from the measured one (167 crystals), and the shear modulus 4%, mostly too high (57)."}, "notes": ["The constants are the independent ones, in Voigt's notation, with x along a and y in the plane of a and b.", "The first three moduli are a polycrystal's, as Hill's means of Reuss's and Voigt's bounds, and they give the sound speeds and the Debye temperature. The hydrostatic bulk modulus is a single crystal's, in the limit of zero pressure. The minimum conductivity is Cahill's estimate of what vibrations alone would carry in the same solid fully disordered, at high temperature, and isn't the crystal's.", "An elastically stable crystal can still have unstable vibrations.", "The remaining notes are on the crystal's structure and ground state.", "The gap in r²SCAN is typically 20 to 30% too narrow, by our tests."], "caution": "The crystal's structure or ground state is in some doubt; see the notes after the results.", "structure": {"cell": {"a": 6.794, "b": 9.048, "c": 6.255}, "sites": [["Y", "4c", 0.1012, 0.25, 0.4641], ["Al", "4a", 0, 0, 0], ["S", "4c", 0.4713, 0.25, 0.6239], ["S", "8d", 0.1841, 0.5578, 0.6836]], "relaxed_in": "r²SCAN", "starting_structure": "a calculated one from the Alexandria database"}, "values": {"bulk_modulus_GPa": 90.4, "shear_modulus_GPa": 43.7, "young_modulus_GPa": 113, "poisson_ratio": 0.29, "elastically_stable": true, "elastic_constants_GPa": {"C11": 158, "C12": 68.4, "C13": 64.3, "C22": 137, "C23": 59.0, "C33": 138, "C44": 33.9, "C55": 46.8, "C66": 62.1}, "density_g_per_cm3": 3.66, "hydrostatic_bulk_modulus_GPa": 90.0, "bulk_modulus_bounds_GPa": [90.0, 90.7], "shear_modulus_bounds_GPa": [42.8, 44.7], "universal_anisotropy_index": 0.23, "bulk_over_shear_modulus": 2.07, "young_moduli_along_x_y_z_GPa": [113, 98.8, 103], "linear_compressibilities_along_x_y_z_per_TPa": [2.88, 4.07, 4.16], "longitudinal_sound_speed_km_per_s": 6.37, "transverse_sound_speed_km_per_s": 3.45, "mean_sound_speed_km_per_s": 3.85, "debye_temperature_K": 428, "minimum_lattice_thermal_conductivity_W_per_m_K": 1.0}, "ground_state": {"method": "r²SCAN", "program": "dft", "energy_above_hull_meV_per_atom": 46, "magnetic_order": "none"}, "notes_on_the_results": {"notes": ["The remaining notes are on the crystal's structure and ground state.", "Another structure of this formula, one from Alexandria in space group Ama2, lies 8 meV per atom below the crystal."]}, "run_times": {"this_property": ["r²SCAN relaxation in a fixed cell for the elastic constants, 7 runs (20 atoms, 72 k-points): from 12 s (3 steps) to 22 s (4 steps) on 16 vCPUs (AMD EPYC), summing to 2.0 min."]}}